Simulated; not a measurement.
{"formula": "SrGa2Te4", "space_group": "I422", "property": "large polarons", "method": {"name": "r²SCAN+rVV10, by Fröhlich's model and Feynman's solution of it, from the band masses, the Born charges and the vibrations at Γ, with the response to a field in r²SCAN", "program": "dft", "known_error": "In our tests on six simple semiconductors and halides, the electrons' coupling lay within 20% of the value that follows from measurements in five (listed by Devreese, arXiv:cond-mat/0004497) and was half of it in CuCl (whose measured phonon we took from memory), and holes, edges of d or f bands and compounds of Pb, Bi or Po weren't tested."}, "notes": ["Spin–orbit coupling is left out. Where an edge is made of the levels of Te, other than s levels, it can change that carrier's mass severalfold, and the other values change with the mass.", "Masses are in electron masses, at the polar phonons' energy from each band edge, and α is the Fröhlich coupling. The model leaves out short-range forces, which can trap a carrier whatever its α.", "Here k is in the reciprocal vectors of the cell that is given.", "The remaining notes are on the crystal's structure and ground state.", "Without spin–orbit coupling, a narrow gap in r²SCAN+rVV10 of a compound of Sb, Te, Hg or Tl can be too wide as well as too narrow.", "With spin–orbit coupling a gap in r²SCAN+rVV10 is usually too narrow, so it needn't be nearer the real one than the gap without."], "caution": "Some of these results are doubtful; see the notes after them.", "structure": {"cell": {"a": 8.256, "c": 6.685}, "sites": [["Sr", "2a", 0, 0, 0], ["Ga", "4c", 0, 0.5, 0], ["Te", "8j", 0.1747, 0.6747, 0.25]], "relaxed_in": "r²SCAN+rVV10", "starting_structure": "a calculated one from the Materials Project"}, "values": {"electron_frohlich_coupling": 0.525, "electron_polaron_binding_meV": 10, "electron_polaron_mass_m_e": 0.23, "hole_frohlich_coupling": 0.757, "hole_polaron_binding_meV": 15, "hole_polaron_mass_m_e": 0.36, "mean_longitudinal_polar_phonon_meV": 20}, "ground_state": {"method": "r²SCAN+rVV10", "program": "dft", "energy_above_hull_meV_per_atom": 11, "magnetic_order": "none"}, "notes_on_the_results": {"notes": ["ε∞ is 8.39 and ε₀ is 13.0, and 1/ε∞ − 1/ε₀, as a mean over directions, is 0.0422. The longitudinal polar modes that screen most lie between 11 and 27 meV.", "Electrons, at the zone-boundary point k = (1, 0, 0): the conductivity mass is 0.21, and α uses ⟨√m⟩² = 0.21. Summed over the polar modes, α is 0.52, and with a mean phonon of 20 meV the length √(ħ/2mω) is 30.1 Å. The polaron is bound by 10.4 meV, and its mass is 0.23.", "Holes, at Γ: the conductivity mass is 0.29, and α uses ⟨√m⟩² = 0.43. Summed over the polar modes, α is 0.76, and with a mean phonon of 20 meV the length √(ħ/2mω) is 21.4 Å. The polaron is bound by 15.0 meV, and its mass is 0.36. With the band's anisotropy, the coupling is taken to add to the polaron's mass as α = 1.07 would in a round band. By direction and band, the masses run from about 0.12 to 1.2 or more, so one mass stands for them only roughly.", "With so narrow a calculated gap, ε∞ and a light band's mass can be far off, and the polarons' values with them.", "The remaining notes are on the crystal's structure and ground state.", "The crystal lies 11 meV per atom above another structure of this formula, a measured one (COD 1536651) in space group Cccm."]}, "run_times": {"this_property": ["r²SCAN+rVV10 finite-difference Γ-point phonons with their ground state (7 atoms, 96 k-points): 58 s on 16 vCPUs (Intel Xeon).", "r²SCAN DFPT permittivity and Born charges with their ground state (7 atoms, 96 k-points, 7×7×7 k-mesh for the density and further k-points of its own for the field's response): 67 s on 16 vCPUs (Intel Xeon).", "r²SCAN+rVV10 single point with band energies, 2 runs (7 atoms, 96 k-points, bands at 49 k-points): 29 s each on 4 vCPUs (Intel Xeon).", "Together these used 37 vCPU-minutes."]}}